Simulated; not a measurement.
{"formula": "Ni3Pt3Al2", "space_group": "Pmmm", "property": "relaxed structure and formation energy", "method": {"name": "r²SCAN", "program": "our DFT code", "known_error": "On magnetic metals in our tests, it missed measured formation enthalpies by 0.08 eV per atom and volumes by 2% on average. Its competing phases and elements may have used any of our builds. Put on one zero, their energies agreed within 0.13 meV per atom in nine of ten, but about one magnetic run in fifty ended in another state."}, "notes": ["A learned potential took the relaxation's first steps, and DFT finished it. No distortion of lower symmetry was looked for, except any that an order of spins or orbitals brings, so the crystal may be unstable against one.", "The values with spin–orbit coupling rest on a further run, with no atom moved and the spins started along c. All the others leave it out. In our tests on six compounds, our DFT code and VASP differed by 0.01 eV per atom on average in the coupling's effect on the formation energy.", "The hull is built from a list of measured and predicted phases of these elements, in the same method. Most of those were relaxed by a learned potential and then loosely by DFT, which in a few left the potential's cell as it was.", "In our tests the cohesive energies of 22 transition metals missed by 0.4 eV per atom on average, and a compound carries its elements' errors in proportion.", "The states at the Fermi level are averaged over about 0.1 eV.", "A label such as Ni1 counts that element's sites, in the structure's order.", "The formation energy is relative to ferromagnetic fcc Ni, fcc Pt and fcc Al.", "Our list of phases has no other structure of this formula, so none was compared.", "r²SCAN can give a metal moments that are too large, or that the real one lacks, and can choose the wrong order."], "values": {"formation_energy_eV_per_atom": -0.636, "energy_above_hull_meV_per_atom": 16, "cohesive_energy_eV_per_atom": 5.41, "band_gap_eV": 0.0, "states_at_fermi_level_per_eV_per_atom": 0.44, "unenhanced_sommerfeld_coefficient_mJ_per_K2_per_mol_of_atoms": 1.03, "density_g_per_cm3": 13.04, "volume_Å3_per_atom": 12.98, "magnetic_order": "ferromagnetic", "kind_of_order_is_decided_in_this_method": true, "net_moment_μB_per_formula_unit": 1.74, "formation_energy_with_spin_orbit_eV_per_atom": -0.624, "band_gap_with_spin_orbit_eV": 0.0, "states_at_fermi_level_with_spin_orbit_per_eV_per_atom": 0.46, "dimensions_of_bonding": 3, "is_polar": false, "nearest_neighbours_Å": {"Ni–Ni": 2.57, "Pt–Al": 2.58, "Ni–Pt": 2.59}, "neighbours": {"Ni1": "4 Ni at 2.57 Å, 4 Al at 2.60 Å and 4 Pt at 2.70 Å [cuboctahedron]", "Ni2": "2 Ni at 2.57 Å, 6 Pt (2 at 2.59, 2 at 2.64 and 2 at 2.66 Å) and 4 Al at 2.70 Å [cuboctahedron]", "Pt1": "4 Ni at 2.64 Å, 4 Al at 2.64 Å and 4 Pt at 2.70 Å [cuboctahedron]", "Pt2": "4 Al at 2.58 Å and 8 Ni (4 at 2.59 and 4 at 2.70 Å) [cuboctahedron]", "Pt3": "4 Al at 2.63 Å, 4 Ni at 2.66 Å and 4 Pt at 2.70 Å [cuboctahedron]", "Al": "6 Pt (2 at 2.58, 2 at 2.63 and 2 at 2.64 Å) and 6 Ni (2 at 2.60 and 4 at 2.70 Å) [cuboctahedron]"}, "shortest_distances_of_other_pairs_Å": {"Al–Al": 3.5}, "lowest_mixture_of_other_formulas": [{"formula": "Pt2NiAl", "space_group": "P4/mmm", "share_of_atoms": 0.5, "formation_energy_eV_per_atom": -0.711, "structure_is_from": "Alexandria"}, {"formula": "Ni2PtAl", "space_group": "P4/mmm", "share_of_atoms": 0.5, "formation_energy_eV_per_atom": -0.592, "structure_is_by_analogy": true}], "energy_above_that_mixture_meV_per_atom": 16}, "structure": {"cell": {"a": 3.787, "b": 3.839, "c": 7.139}, "sites": [["Ni", "1a", 0, 0, 0], ["Ni", "2s", 0.5, 0, 0.2427], ["Pt", "1c", 0, 0, 0.5], ["Pt", "1f", 0.5, 0.5, 0], ["Pt", "1h", 0.5, 0.5, 0.5], ["Al", "2r", 0, 0.5, 0.2453]], "relaxed_in": "r²SCAN", "before_relaxation": {"source": "a calculated one from the Alexandria database", "space_group": "Pmmm", "cell": {"a": 3.827, "b": 3.872, "c": 7.199}, "sites": [["Ni", "1a", 0, 0, 0], ["Ni", "2s", 0.5, 0, 0.2424], ["Pt", "1c", 0, 0, 0.5], ["Pt", "1f", 0.5, 0.5, 0], ["Pt", "1h", 0.5, 0.5, 0.5], ["Al", "2r", 0, 0.5, 0.2448]]}}, "notes_on_the_results": {"notes": ["The relaxed crystal is itself among the listed phases, one from Alexandria."]}, "run_times": {"relaxation_and_ground_state": ["The learned potential PET-OMat, first guess at the structure, which DFT may not use (8 atoms): 7 s on 4 vCPUs (AMD EPYC).", "Our DFT code, r²SCAN single point, 9 runs (8 atoms): from 10 s (450 k-points, light settings) to 31 s (450 k-points, spin-polarised, light settings) on 4 vCPUs (AMD EPYC), summing to 2.6 min.", "Our DFT code, r²SCAN single point, 12 runs (spin-polarised): from 11 s (16 atoms, 224 k-points, light settings) to 36 s (16 atoms, 216 k-points, light settings) on 16 vCPUs (AMD EPYC), summing to 4.1 min.", "Our DFT code, r²SCAN relaxation (8 atoms, 392 k-points, spin-polarised, 5 steps): 11 s on 16 vCPUs (AMD EPYC).", "Our DFT code, r²SCAN single point, 5 runs (16 atoms, spin-polarised, light settings): from 23 s (243 k-points) to 77 s (224 k-points) on 16 vCPUs (AMD EPYC), summing to 3.1 min.", "Our DFT code, r²SCAN single point with band energies (8 atoms, 924 k-points, bands at 366 k-points, spin-polarised): 12 s on 16 vCPUs (AMD EPYC).", "Our DFT code, r²SCAN single point with density of states (8 atoms, 160 k-points, 1,280-point k-mesh for the density of states, spin-polarised): 11 s on 16 vCPUs (AMD EPYC).", "Our DFT code, r²SCAN+SOC single point with density of states (8 atoms, 160 k-points, 1,280-point k-mesh for the density of states): 27 s on 16 vCPUs (AMD EPYC).", "Together these used 2.4 vCPU-hours."]}}